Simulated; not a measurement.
{"formula": "ScZr4P5", "space_group": "I4/mmm", "property": "Bader charges", "method": {"name": "r²SCAN, with Bader's analysis of the density", "program": "our DFT code", "known_error": "In our tests on over 100 crystals, our DFT code's and VASP's mean charges of an element differed by 0.01 e in the median, and by about 0.3 e at most, in perchlorates, where our DFT code's match a calculation with all the electrons."}, "notes": ["A Bader charge is not an oxidation state: in a salt it's usually smaller, and in an alloy it also counts how the atoms share the space.", "Our own script averages the atoms' charges, and gives any maximum of the density on a bond between two like atoms of a non-metal or metalloid to those atoms.", "Electrons between the atoms, as in an electride, count as an atom's unless the density has a maximum there."], "structure": {"cell": {"a": 3.742, "c": 26.484}, "sites": [["Sc", "2a", 0, 0, 0], ["Zr", "4e", 0, 0, 0.2001], ["Zr", "4e", 0, 0, 0.4], ["P", "2b", 0, 0, 0.5], ["P", "4e", 0, 0, 0.0997], ["P", "4e", 0, 0, 0.3]], "relaxed_in": "r²SCAN", "starting_structure": "a calculated one from the Alexandria database"}, "values": {"mean_charges_e": {"Sc": 1.67, "Zr": 1.77, "P": -1.75}, "mean_basin_volumes_Å3": {"Sc": 10.5, "Zr": 13.5, "P": 24.1}}, "ground_state": {"method": "r²SCAN", "program": "our DFT code", "energy_above_hull_meV_per_atom": 29, "magnetic_order": "none"}, "run_times": {"this_property": ["Our DFT code, r²SCAN single point with Bader charges (10 atoms, 484 k-points): 24 s on 4 vCPUs (AMD EPYC)."]}}